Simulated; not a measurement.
{"subject": "Segregation of O as an interstitial to the Σ5 (310)[001] symmetric tilt boundary of NiSi2 (fluorite)", "series": ["Guests as interstitials at the Σ5 (310)[001] symmetric tilt boundary of NiSi2 (fluorite), in which the guest changes", "O as an interstitial at the grain boundaries of NiSi2 (fluorite), in which the boundary changes"], "method": "Plane-wave PAW r²SCAN, at a cutoff of 540 eV, with no spin–orbit coupling, zero-point energy or entropy. The periodic cell has 168 sites and one guest for every 0.92 nm² of the boundary, 10.1 Å from its images. Its size is fixed, and its second boundary, whose atoms are held, is 12.3 Å away. The learned potential PET-MAD proposed forms at the boundary from 66 starts. r²SCAN relaxed 6 of those forms, mostly the likeliest to be lowest. The perfect crystal, in a cell of 96 sites, was searched likewise. Throughout, the perfect crystal included, the guest is an added atom. It may prefer another sort of site, which isn't compared here. A guest beside a vacancy wasn't tried, and a large one may lie lower there. Relaxations ran to 0.015 eV/Å, looser than the program's default, on 4 k-points with a Gaussian smearing of 0.25 eV. Each energy is a single point on 28 k-points, at a smearing of 0.15 eV, with a search for lower electronic states, extrapolated to no smearing. In those the program solves a few k-points and interpolates to the rest, which isn't its default, and the search's trials take a coarser mesh. The other cells' meshes are about as dense. The other methods are such single points on r²SCAN's lowest structures, scaled to their own volume of NiSi2: PBEsol (510 eV, lengths × 1.0007) and RPBE (510 eV, lengths × 1.0174). Neighbours are an element's atoms up to 1.25 times as far as its nearest. A segregation energy is a form's energy less that of the guest's lowest form in the perfect crystal, so a negative one means that the boundary binds it. Whether the guest would dissolve or precipitate isn't tested.", "known_errors": "In our tests on 6 cases in conducting compounds, twice the area moved the lowest segregation energy by 0.03 eV on average (3% of the mean size, and at most 0.05 eV), and the change in the work of separation by 0.02 eV on average (2% of the mean size, and at most 0.03 eV). Harder searches on other potentials found a form over 0.05 eV lower, in the bulk or at the boundary, in 1 of 20 random cases, and on the faces in 1 of 20. The wider cells were of NiAl, RuAl and TiN, the searches were in those, ZrN and TaN, and neither had a silicide or an antisite. An added guest in a conducting compound has many forms. ", "lab_check": "Too few measurements could be compared to pass or fail our segregation energies in conducting compounds. Against the only one, a loosely measured free energy in NiAl, r²SCAN bound the guest too strongly, by 438% of the measured size.", "clean_boundary": {"method": "r²SCAN", "crystal": "fluorite", "sigma": 5, "disorientation_deg": 36.87, "energy_J_m2": 0.841, "excess_volume_A": 0.36, "roomiest_hole_radius_A": 2.58, "roomiest_hole_radius_in_the_bulk_A": 2.33, "repeat_in_coincidence_cells": 1, "found_by": "A search of 4,698 trials on interatomic potentials, ranked by the learned PET-MAD, varied the grains' slide, the boundary's number of atoms and its repeat, at the crystal's composition. r²SCAN relaxed the lowest candidates, and this is the lowest of those that ended soundly, or the simplest that ties with it."}, "in_the_perfect_crystal": [{"form": "interstitial", "r²SCAN": {"nearest_site_of_the_clean_cell_A": 1.39, "guest_to_neighbours_A": {"Si": [1.67, 1.67], "Ni": [1.9]}, "guest_Voronoi_volume_A3": 11.4, "largest_move_of_the_host_A": 0.43, "guest_Bader_charge_e": -1.66}}], "at_the_boundary": [{"form": "interstitial, 1.9 Å from the plane", "such_places_per_nm2": 2.18, "r²SCAN": {"nearest_site_of_the_clean_cell_A": 1.48, "guest_to_neighbours_A": {"Si": [1.71, 1.71], "Ni": [2.01]}, "guest_Voronoi_volume_A3": 14.2, "largest_move_of_the_host_A": 0.51, "guest_Bader_charge_e": -1.65, "segregation_energy_eV": -1.72}}, {"form": "interstitial, 0.8 Å from the plane", "such_places_per_nm2": 2.18, "r²SCAN": {"nearest_site_of_the_clean_cell_A": 1.36, "guest_to_neighbours_A": {"Si": [1.72, 1.73, 1.76]}, "guest_Voronoi_volume_A3": 13.1, "largest_move_of_the_host_A": 0.44, "guest_Bader_charge_e": -1.8, "segregation_energy_eV": -1.66}}, {"form": "interstitial, 1.2 Å from the plane", "such_places_per_nm2": 2.18, "r²SCAN": {"nearest_site_of_the_clean_cell_A": 1.35, "guest_to_neighbours_A": {"Si": [1.72, 1.75, 1.75]}, "guest_Voronoi_volume_A3": 12.2, "largest_move_of_the_host_A": 0.45, "guest_Bader_charge_e": -1.8, "segregation_energy_eV": -1.46}}, {"form": "interstitial, 0.8 Å from the plane", "such_places_per_nm2": 2.18, "r²SCAN": {"nearest_site_of_the_clean_cell_A": 1.15, "guest_to_neighbours_A": {"Si": [1.74, 1.75, 1.77]}, "guest_Voronoi_volume_A3": 13.1, "largest_move_of_the_host_A": 0.65, "guest_Bader_charge_e": -1.79, "segregation_energy_eV": -1.26}}, {"form": "interstitial, 0.5 Å from the plane", "such_places_per_nm2": 2.18, "r²SCAN": {"nearest_site_of_the_clean_cell_A": 1.2, "guest_to_neighbours_A": {"Si": [1.71, 1.74, 1.78]}, "guest_Voronoi_volume_A3": 12.5, "largest_move_of_the_host_A": 0.56, "guest_Bader_charge_e": -1.79, "segregation_energy_eV": -1.11}}, {"form": "interstitial, 1.1 Å from the plane", "such_places_per_nm2": 2.18, "r²SCAN": {"nearest_site_of_the_clean_cell_A": 2.23, "guest_to_neighbours_A": {"Si": [1.67, 1.68]}, "guest_Voronoi_volume_A3": 12.2, "largest_move_of_the_host_A": 0.86, "guest_Bader_charge_e": -1.67, "segregation_energy_eV": -1.06}}], "lowest_form": {"segregation_energy_eV": {"r²SCAN": -1.72, "PBEsol": -1.59, "RPBE": -1.55}, "agreement": "The methods agree on the sign. In r²SCAN, PBEsol and RPBE the boundary binds the guest. They span 0.17 eV, or 10% of the largest."}, "cohesion": {"method": "The cell is parted at the weakest cut that was found for the clean boundary (others may be as weak) by 13 Å of vacuum, with a dipole correction, and relaxed. The change in the work of separation is the guest's energy on the faces less that in its lowest form at the boundary (Rice and Wang's measure), so a positive one strengthens it and a negative one embrittles it. This is ideal brittle parting, with no plasticity, and it matters only as far as the guest gathers there. r²SCAN relaxed 5 of the potential's forms on the faces.", "lab_check": "Too few measurements could be compared to pass or fail our changes to cohesion in conducting compounds. r²SCAN had the right sign for 0 of 2 guests that mechanical tests find to strengthen NiAl's boundaries, or for 2 of 2 with the guest left where the cut finds it. No other compound was checked.", "doubts": ["Some of these results are doubtful; see the notes after them."], "with_the_guest_in_its_lowest_form_on_or_just_under_either_face": {"form": "added, in the outermost plane of a face that ends in Si, with an atom of Si pushed out of its site", "r²SCAN": {"site_without_the_guest": {"neighbours": "3 Si at a mean 2.38 Å and 1 Ni at a mean 2.59 Å"}, "guest_off_that_site_A": 1.82, "guest_to_neighbours_A": {"Si": [1.69, 1.69]}, "largest_move_of_the_host_but_for_the_pushed_atom_A": 1.09, "guest_Bader_charge_e": -1.66, "change_in_work_function_eV": 0.15, "segregation_energy_eV": -2.9}, "change_in_work_of_separation_eV_per_guest": {"r²SCAN": -1.17, "PBEsol": -1.28, "RPBE": -1.02}, "at_this_coverage": {"r²SCAN": {"J_m2": -0.2, "percent_of_the_clean_work": -8.5}}, "agreement": "The methods agree on the sign. In r²SCAN, PBEsol and RPBE it lowers the work of separation of the boundary. They span 0.26 eV, or 20% of the largest."}, "with_the_guest_left_where_that_cut_finds_it": "That cut misses the guest, which stays 3.4 Å under a face.", "notes_on_the_results": {"doubts": ["A form that counts on the faces moves three or more of the host's atoms by over 0.6 Å in this narrow cell, so its energy may depend on the coverage. ", "So its faces are metastable, and the value of a guest that disturbs them is unsure by up to about 0.9 eV."]}}, "structure": {"about": "The lowest form at the boundary, relaxed in r²SCAN, in Å, from the guest outwards. The boundary is normal to z.", "cell": [[5.386, 8.516, 0.0], [-5.386, 8.516, 0.0], [0.0, 0.0, 24.56]], "atoms": "O 0.00 0.00 0.00; Si 1.40 0.18 0.96; Si -1.40 0.17 0.96; Ni -0.11 -1.52 -1.31; Ni 0.00 0.88 2.74; Si 1.33 -2.74 0.05; Si -1.32 -2.76 0.17; Ni -2.70 1.82 0.05; Ni 2.72 1.83 0.04; Si -1.21 -0.63 -3.03; Si 1.38 -0.87 -2.90; Si 1.36 2.55 1.80; Si -1.37 2.54 1.83; Si 2.61 0.98 -2.00; Si -2.70 0.97 -2.00; Ni 2.62 -1.68 1.67; Ni -2.63 -1.69 1.68; Si -1.19 3.35 -0.75; Si 1.33 -0.86 3.42; Si -1.33 -0.87 3.43; Si 1.28 3.49 -0.82; Si -1.46 -3.14 -2.19; Si 4.08 0.00 0.69; Si -4.09 -0.01 0.70; Ni 1.62 -3.18 -2.16; Ni -0.01 4.22 1.10; Si -1.24 1.91 -3.75; Si 1.37 1.99 -3.76; Ni 0.01 -4.35 1.11; Si 1.35 -3.41 2.65; Ni -0.05 3.57 -2.80; Si -1.35 -3.43 2.70; Ni 0.14 0.25 -4.69; Si 1.33 1.74 4.38; Si -1.35 1.74 4.37; Si -4.02 -0.82 -2.85; Ni 0.01 -2.55 4.35; Si 4.22 -0.57 -2.91; Ni -2.54 -2.26 -3.97; Si 1.29 -5.05 -0.82; Si 4.02 -0.88 3.38; Si -4.03 -0.88 3.38; Si -1.18 -5.15 -0.75; Ni 2.94 -2.23 -3.93; Ni 2.68 3.40 3.51; Ni -2.73 3.39 3.52; Ni -0.06 -4.96 -2.81; Ni 2.69 -0.02 5.08; Ni -2.70 -0.02 5.08; Si -4.01 1.98 -3.75; Si -1.20 -1.43 -5.54; Si 1.52 -1.42 -5.51; Si 4.14 1.90 -3.74; Si 1.39 5.13 2.65; Si -1.40 5.11 2.69; Si -1.34 5.43 -2.15; Si -1.33 5.85 0.19; Ni 1.49 5.42 -2.12; Si 1.35 5.86 0.09; Si 1.46 -3.98 -4.41; Si 4.05 1.68 4.29; Si -4.08 1.68 4.29; Si -1.20 -4.02 -4.62; Si -1.35 -1.68 6.00; Si 1.36 -1.69 6.01; Si 1.35 -6.03 1.78; Si -1.35 -6.03 1.81; Si 1.42 4.51 -4.44; Si -1.23 1.13 -6.32; Si -1.20 4.50 -4.63; Si 1.49 1.11 -6.32; Ni -0.04 2.60 6.07; Ni -2.59 2.81 -5.43; Ni 2.80 2.80 -5.43; Si -1.34 -4.26 5.19; Si -1.35 4.26 5.19; Si 1.34 -4.26 5.20; Si 1.34 4.26 5.20; Si -3.91 -1.42 -5.54; Si 1.32 0.85 6.78; Si -1.37 0.84 6.81; Ni 0.18 -3.14 -6.29; Si 4.21 -1.42 -5.55; Ni 0.01 5.96 4.32; Ni -0.05 7.33 -0.96; Si -4.03 -1.69 5.99; Si 4.04 -1.68 5.99; Si -3.90 1.11 -6.30; Si 4.16 1.12 -6.30; Ni -2.55 -0.54 -7.22; Ni -0.01 -0.82 7.64; Ni 2.84 -0.55 -7.22; Si 4.02 0.83 6.80; Si -4.07 0.84 6.77; Ni -2.66 -3.39 6.85; Si -1.22 3.69 -7.11; Ni 2.72 -3.39 6.85; Si 1.50 3.69 -7.11; Ni 0.00 -7.75 2.58; Ni 0.13 2.00 -7.96; Ni 0.16 5.36 -6.32; Si -1.17 -2.24 -8.00; Si 1.48 -2.24 -8.01; Ni -0.04 -5.95 6.01; Si 1.36 3.44 7.70; Si -1.21 -4.82 -7.09; Si 1.50 -4.82 -7.10; Si -1.32 3.39 7.91; Ni 2.61 1.64 8.40; Si -1.20 0.32 -8.89; Ni -2.78 1.64 8.40; Si -1.23 -2.60 8.53; Si 1.37 -2.50 8.54; Si 1.49 0.32 -8.89; Si -3.91 -2.25 -8.02; Si 1.35 -5.09 7.68; Si 1.28 0.00 9.40; Si -1.32 -5.13 7.88; Ni 0.14 -8.28 -4.66; Si -1.22 0.26 9.48; Si -3.90 0.32 -8.89; Ni 0.15 -1.34 -9.71; Si 4.19 0.32 -8.89; Ni -2.52 -3.94 -8.77; Ni 2.85 -3.94 -8.78; Si -1.22 2.87 -9.63; Si 1.52 2.88 -9.58; Si -1.18 6.27 -8.01; Si -4.10 0.00 9.40; Ni 0.13 -6.52 -7.95; Si 4.17 0.26 9.48; Ni 0.20 -4.17 9.49; Ni 0.20 4.35 9.49; Si -1.23 5.92 8.53; Si 1.37 6.02 8.54; Si 1.51 2.50 10.17; Ni -1.38 2.52 10.19; Si -2.49 -1.58 10.27; Si 2.89 -1.58 10.27; Ni -0.01 7.69 7.64; Ni -2.54 1.18 -10.56; Ni 2.84 1.18 -10.56; Si -1.22 -3.05 -10.51; Si 1.51 -3.04 -10.49; Si 1.51 -5.64 -9.58; Si -1.22 -5.65 -9.62; Ni 0.20 0.65 11.35; Si -1.16 -0.54 -11.57; Si 1.46 -0.54 -11.57; Ni 0.15 3.78 -11.18; Ni -1.38 -5.99 10.19; Si 1.51 -6.02 10.17; Si -1.22 5.47 -10.51; Si 1.52 5.47 -10.49; Ni 0.14 7.17 -9.71; Ni 0.15 -4.74 -11.18; Si -1.14 -4.04 11.46; Si -3.92 -0.55 -11.57; Si 1.33 -3.91 11.53; Si 4.23 -0.54 -11.57; Si 1.46 2.13 -12.06; Si -1.14 4.47 11.46; Si -1.19 2.11 -12.17; Si 1.33 4.61 11.53; Ni -2.55 -2.37 -12.25; Ni 2.83 -2.37 -12.25; Si -3.92 2.13 -12.06; Si -1.20 -6.40 -12.17; Ni 0.20 -7.87 11.35"}, "run_times": ["relaxations with the learned potential PET-MAD, which propose the guest's sites, 4 runs (96 to 168 atoms): 267 to 551 s each on 16 vCPUs (AMD EPYC).", "r²SCAN relaxation, 13 runs (96 to 169 atoms): 122 to 713 s each on 8 vCPUs (AMD EPYC, Intel Xeon).", "r²SCAN single point, with a search for lower electronic states, in the DFT code, 2 runs (96 to 97 atoms): 524 to 556 s each on 8 vCPUs (AMD EPYC, Intel Xeon).", "PBEsol stresses of the perfect crystal, for its lattice, in the DFT code (3 atoms): 6 s on 16 vCPUs (AMD EPYC).", "PBEsol single point, with a search for lower electronic states, in the DFT code, 2 runs (96 to 97 atoms): 257 to 288 s each on 8 vCPUs (AMD EPYC, Intel Xeon).", "RPBE stresses of the perfect crystal, for its lattice, in the DFT code (3 atoms): 6 s on 16 vCPUs (AMD EPYC).", "RPBE single point, with a search for lower electronic states, in the DFT code, 2 runs (96 to 97 atoms): 280 to 368 s each on 8 vCPUs (AMD EPYC, Intel Xeon).", "r²SCAN single point, with a search for lower electronic states, in the DFT code (168 atoms): 731 s on 16 vCPUs (AMD EPYC).", "r²SCAN single point, with a search for lower electronic states, in the DFT code, 9 runs (168 to 169 atoms): 33 to 66 s each on one H200.", "PBEsol single point, with a search for lower electronic states, in the DFT code, 5 runs (168 to 169 atoms): 23 to 39 s each on one H200.", "RPBE single point, with a search for lower electronic states, in the DFT code, 4 runs (168 to 169 atoms): 26 to 42 s each on one H200.", "RPBE single point, with a search for lower electronic states, in the DFT code (168 atoms): 24 s on one H100.", "r²SCAN relaxation, 8 runs (168 to 169 atoms): 15 to 23 s each on one H200.", "r²SCAN relaxation, 2 runs (169 atoms): 13 to 19 s each on one H100.", "r²SCAN single point, with a search for lower electronic states, in the DFT code (169 atoms): 58 s on one H100."]}